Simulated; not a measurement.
{"series": "The Hg–Li system: Hall coefficients", "what_changes": "the structure, and the share of Li where the formulas differ", "about": "These values are gathered from the members' own records, and the series may have further members that aren't given here. A pair of members is compared in the methods that have both. The methods disagree on it if two put it in opposite orders, each by more than any stated margin, and it's otherwise too close to tell if one is within that margin. Signs are counted likewise. A percentage is null where the mean size is within the margin. Agreement between methods doesn't show that they're right.", "quantities": [{"quantity": "the mean weak-field Hall coefficient at 295 K, for equal mean free paths, in 1e-10 m³/C", "methods_and_checks": ["Plane-wave PAW DFT, on perfect crystals at zero pressure, some of which may really be disordered, or stable only at another pressure or temperature. The main method is r²SCAN. Every method takes the main one's 0 K lattice. The transport is semiclassical, and the scattering isn't calculated: all states are assumed to have equal paths. The mean is a third of the Hall tensor's trace, and is negative for electrons. Our Hall coefficients missed their lab check, which was fixed beforehand for equal paths. In 15 nonmagnetic compounds at room temperature, two of them silicides and none an aluminide, the main method's differed from the measured ones by a median 59%, with one sign wrong, and 5 of 14 elements' signs were wrong too. For equal times the compounds' differed by 57%, with no sign wrong. With the phonons' own scattering they differed by 39%, with no sign wrong, in the 14 that gave a value. Most of the measurements are of films or were read off figures, and three doubtful ones were left out. Other studies of three of our worst misses, which we looked for only afterwards, differ from those used by up to tenfold and lie nearer to ours, so these figures may overstate our errors up to twofold."], "members": [{"member": "LiHg3 (P6_3/mmc)", "note": "In HSE06 the program warned of a possible lower state, with a gap or unpaired spins, though true metals can get that warning too. None was searched for.", "r²SCAN": -1.31, "PBEsol": -0.981, "LAK": -1.77, "HSE06": -0.606, "r²SCAN with spin–orbit coupling": -0.905}, {"member": "LiHg (Pm-3m)", "r²SCAN": -0.641, "PBEsol": -0.63, "LAK": -0.695, "HSE06": -0.569, "r²SCAN with spin–orbit coupling": -0.456}], "agreement": {"margin": 0.05, "all methods": {"on_each_member's_sign": {"agree": 2, "disagree": 0}, "on_each_pair's_order": {"agree": 0, "disagree": 0, "too_close_to_tell": 1}}, "PBEsol against r²SCAN": {"on_each_member's_sign": {"agree": 2, "disagree": 0}, "on_each_pair's_order": {"agree": 1, "disagree": 0}, "mean_difference": 0.17, "mean_absolute_difference_as_percent_of_the_mean_size": 17.4, "mean_absolute_difference_in_changes_between_members_as_percent_of_their_mean_size": 47.5}, "LAK against r²SCAN": {"on_each_member's_sign": {"agree": 2, "disagree": 0}, "on_each_pair's_order": {"agree": 1, "disagree": 0}, "mean_difference": -0.257, "mean_absolute_difference_as_percent_of_the_mean_size": 26.3, "mean_absolute_difference_in_changes_between_members_as_percent_of_their_mean_size": 60.7}, "HSE06 against r²SCAN": {"on_each_member's_sign": {"agree": 2, "disagree": 0}, "on_each_pair's_order": {"agree": 0, "disagree": 0, "too_close_to_tell": 1}, "mean_difference": 0.388, "mean_absolute_difference_as_percent_of_the_mean_size": 39.8, "mean_absolute_difference_in_changes_between_members_as_percent_of_their_mean_size": 94.5}, "r²SCAN with spin–orbit coupling against r²SCAN": {"on_each_member's_sign": {"agree": 2, "disagree": 0}, "on_each_pair's_order": {"agree": 1, "disagree": 0}, "mean_difference": 0.295, "mean_absolute_difference_as_percent_of_the_mean_size": 30.2, "mean_absolute_difference_in_changes_between_members_as_percent_of_their_mean_size": 32.9}}}, {"quantity": "the mean weak-field Hall coefficient at 295 K, for equal relaxation times, in 1e-10 m³/C", "methods_and_checks": ["Plane-wave PAW DFT, on perfect crystals at zero pressure, some of which may really be disordered, or stable only at another pressure or temperature. The main method is r²SCAN. Every method takes the main one's 0 K lattice. The transport is semiclassical, and the scattering isn't calculated: all states are assumed to have equal times. The mean is a third of the Hall tensor's trace, and is negative for electrons. Our Hall coefficients missed their lab check, which was fixed beforehand for equal paths. In 15 nonmagnetic compounds at room temperature, two of them silicides and none an aluminide, the main method's differed from the measured ones by a median 59%, with one sign wrong, and 5 of 14 elements' signs were wrong too. For equal times the compounds' differed by 57%, with no sign wrong. With the phonons' own scattering they differed by 39%, with no sign wrong, in the 14 that gave a value. Most of the measurements are of films or were read off figures, and three doubtful ones were left out. Other studies of three of our worst misses, which we looked for only afterwards, differ from those used by up to tenfold and lie nearer to ours, so these figures may overstate our errors up to twofold."], "members": [{"member": "LiHg3 (P6_3/mmc)", "note": "In HSE06 the program warned of a possible lower state, with a gap or unpaired spins, though true metals can get that warning too. None was searched for.", "r²SCAN": -1.6, "PBEsol": -1.47, "LAK": -2.15, "HSE06": -1.13, "r²SCAN with spin–orbit coupling": -1.4}, {"member": "LiHg (Pm-3m)", "r²SCAN": -0.902, "PBEsol": -0.908, "LAK": -0.955, "HSE06": -0.865, "r²SCAN with spin–orbit coupling": -0.581}], "agreement": {"margin": 0.05, "all methods": {"on_each_member's_sign": {"agree": 2, "disagree": 0}, "on_each_pair's_order": {"agree": 1, "disagree": 0}}, "PBEsol against r²SCAN": {"on_each_member's_sign": {"agree": 2, "disagree": 0}, "on_each_pair's_order": {"agree": 1, "disagree": 0}, "mean_difference": 0.062, "mean_absolute_difference_as_percent_of_the_mean_size": 5.4, "mean_absolute_difference_in_changes_between_members_as_percent_of_their_mean_size": 19.5}, "LAK against r²SCAN": {"on_each_member's_sign": {"agree": 2, "disagree": 0}, "on_each_pair's_order": {"agree": 1, "disagree": 0}, "mean_difference": -0.301, "mean_absolute_difference_as_percent_of_the_mean_size": 24.1, "mean_absolute_difference_in_changes_between_members_as_percent_of_their_mean_size": 71.2}, "HSE06 against r²SCAN": {"on_each_member's_sign": {"agree": 2, "disagree": 0}, "on_each_pair's_order": {"agree": 1, "disagree": 0}, "mean_difference": 0.254, "mean_absolute_difference_as_percent_of_the_mean_size": 20.3, "mean_absolute_difference_in_changes_between_members_as_percent_of_their_mean_size": 62.0}, "r²SCAN with spin–orbit coupling against r²SCAN": {"on_each_member's_sign": {"agree": 2, "disagree": 0}, "on_each_pair's_order": {"agree": 1, "disagree": 0}, "mean_difference": 0.261, "mean_absolute_difference_as_percent_of_the_mean_size": 20.8, "mean_absolute_difference_in_changes_between_members_as_percent_of_their_mean_size": 17.3}}}, {"quantity": "the transverse magnetoresistance at 295 K, in 10 T and for a path of 10 nm, in %", "methods_and_checks": ["Plane-wave PAW DFT, on perfect crystals at zero pressure, some of which may really be disordered, or stable only at another pressure or temperature. The main method is r²SCAN. Every method takes the main one's 0 K lattice. The transport is semiclassical, and the scattering isn't calculated: all states are assumed to have equal paths. It's a mean over three axes at right angles, and has no lab check."], "members": [{"member": "LiHg3 (P6_3/mmc)", "note": "In HSE06 the program warned of a possible lower state, with a gap or unpaired spins, though true metals can get that warning too. None was searched for.", "r²SCAN": 2.6, "PBEsol": 2.7, "LAK": 2.5, "HSE06": 2.9, "r²SCAN with spin–orbit coupling": 2.4}, {"member": "LiHg (Pm-3m)", "r²SCAN": 0.39, "PBEsol": 0.39, "LAK": 0.39, "HSE06": 0.4, "r²SCAN with spin–orbit coupling": 0.37}], "agreement": {"margin": 0.01, "all methods": {"on_each_member's_sign": {"agree": 2, "disagree": 0}, "on_each_pair's_order": {"agree": 1, "disagree": 0}}, "PBEsol against r²SCAN": {"on_each_member's_sign": {"agree": 2, "disagree": 0}, "on_each_pair's_order": {"agree": 1, "disagree": 0}, "mean_difference": 0.05, "mean_absolute_difference_as_percent_of_the_mean_size": 3.3, "mean_absolute_difference_in_changes_between_members_as_percent_of_their_mean_size": 4.5}, "LAK against r²SCAN": {"on_each_member's_sign": {"agree": 2, "disagree": 0}, "on_each_pair's_order": {"agree": 1, "disagree": 0}, "mean_difference": -0.05, "mean_absolute_difference_as_percent_of_the_mean_size": 3.3, "mean_absolute_difference_in_changes_between_members_as_percent_of_their_mean_size": 4.5}, "HSE06 against r²SCAN": {"on_each_member's_sign": {"agree": 2, "disagree": 0}, "on_each_pair's_order": {"agree": 1, "disagree": 0}, "mean_difference": 0.155, "mean_absolute_difference_as_percent_of_the_mean_size": 10.4, "mean_absolute_difference_in_changes_between_members_as_percent_of_their_mean_size": 13.1}, "r²SCAN with spin–orbit coupling against r²SCAN": {"on_each_member's_sign": {"agree": 2, "disagree": 0}, "on_each_pair's_order": {"agree": 1, "disagree": 0}, "mean_difference": -0.11, "mean_absolute_difference_as_percent_of_the_mean_size": 7.4, "mean_absolute_difference_in_changes_between_members_as_percent_of_their_mean_size": 8.1}}}]}